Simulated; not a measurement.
{"formula": "Eu(SCN)2", "space_group": "C2/c", "property": "Bader charges", "method": {"name": "r²SCAN, with Bader's analysis of the density", "program": "our DFT code", "known_error": "In our tests on over 100 crystals, our DFT code's and VASP's mean charges of an element differed by 0.01 e in the median, and by about 0.3 e at most, in perchlorates, where our DFT code's match a calculation with all the electrons."}, "notes": ["A Bader charge is not an oxidation state: in a salt it's usually smaller, and in an alloy it also counts how the atoms share the space.", "Our own script averages the atoms' charges, and gives any maximum of the density on a bond between two like atoms of a non-metal or metalloid to those atoms.", "The remaining notes are on the crystal's structure and ground state.", "r²SCAN can make the volume of a compound of divalent Eu 5% too small.", "r²SCAN puts europium's filled 4f states too high, so the real gap may be much wider than r²SCAN's.", "r²SCAN can choose the wrong magnetic order, or give one to a crystal that really has none."], "structure": {"cell": {"a": 9.819, "b": 6.549, "c": 8.029, "beta": 90.67}, "sites": [["Eu", "4e", 0, 0.0933, 0.25], ["C", "8f", 0.1178, 0.361, 0.8963], ["N", "8f", 0.0579, 0.2183, 0.9477], ["S", "8f", 0.2021, 0.4467, 0.3228]], "relaxed_in": "r²SCAN", "starting_structure": "a measured one from the Crystallography Open Database"}, "values": {"mean_charges_e": {"Eu": 1.64, "C": 0.53, "N": -1.48, "S": 0.13}, "mean_basin_volumes_Å3": {"Eu": 19.5, "C": 10.0, "N": 17.7, "S": 27.0}}, "ground_state": {"method": "r²SCAN", "program": "our DFT code", "energy_above_hull_meV_per_atom": 199, "magnetic_order": "ferromagnetic"}, "run_times": {"this_property": ["Our DFT code, r²SCAN single point with Bader charges (14 atoms, 192 k-points, spin-polarised): 32 s on 16 vCPUs (AMD EPYC)."]}}